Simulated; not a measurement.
{"formula": "AlVAsO6", "space_group": "P4_2nm", "property": "lattice thermal conductivity", "of": {"temperature_K": 300}, "method": {"name": "the phonons' Boltzmann equation with three-phonon, four-phonon and isotope scattering but none by spins, and wave-like tunnelling between branches, on forces from r²SCAN+U", "program": "The DFT code, phono3py 4.13 and FourPhonon 1.3, with our own scripts for the force constants", "known_error": "In our test of r²SCAN near 300 K on 44 crystals that are bonded in three dimensions, it lay typically 13% above single crystals' measured values and 50% above polycrystals', and one in ten was off by a factor of 2. None of those was a metal or a magnet, or held hydrogen."}, "notes": ["The conductivity is a mean over directions, for the perfect lattice as it is at 0 K, whether or not that survives to this temperature.", "The force constants were fitted to the forces in 78 randomly displaced supercells, with Born charges found by perturbation theory with PBEsol+U, on the crystal as relaxed in that, with a U of 2.4 eV on V.", "The forces are those of the antiferromagnetic state that was calculated, at 0 K. Heat that the spins carry is left out, and so is their scattering of phonons. That scattering would lower the lattice's part, above all where the spins are disordered. In our test at 300 K, MnF₂, MnO and MnTe, and NiO and Fe₂O₃ with a U, came out at 0.7 to 1.4 times their measured conductivities, but Cr₂O₃ at 3.4 times.", "The strongest bonds set the cubic forces' share, which says little of a loosely held atom.", "The carriers' medians are weighted by the heat that each mode carries, and that of the free path needn't be the product of the other two. These medians follow whichever modes still carry the heat, so more scattering can raise them.", "Branches are counted from the lowest at each wavevector.", "The phonons' mesh has 405 wavevectors, and a listed mode's share of the heat is that of all its equivalent wavevectors together. The modes nearest Γ also stand for the longer waves that the mesh misses, so their shares, and those of the lowest frequencies, depend on the mesh.", "Tunnelling between branches is in the conductivity, and is left out of the shares of the heat and of the medians.", "The crystal is taken as perfectly ordered, and any mixing of its elements on one kind of site, as in a solid solution, would usually lower the conductivity, and greatly if their masses differ widely.", "An element's sites are numbered in the order in which the structure lists them.", "The heat capacity and the diffusivity too are the vibrations' alone.", "Wavevectors q are in the reciprocal axes of the conventional cell.", "The remaining notes are on the crystal's structure and ground state.", "r²SCAN+U can choose the wrong magnetic order, or give one to a crystal that really has none.", "A U can give moments to a compound with one d electron that really has none, as it does the metal SrVO₃, and VO₂, whose ions really pair."], "values": {"conductivity_W_per_m_K": 23, "conductivity_by_axis_W_per_m_K": {"a": 22, "b": 22, "c": 25}, "isotopically_pure_conductivity_W_per_m_K": 23, "conductivity_in_100_nm_grains_W_per_m_K": 13, "conductivity_by_axis_within_one_100_nm_grain_W_per_m_K": {"a": 13, "b": 13, "c": 14}, "frequency_below_which_heat_is_carried_in_100_nm_grains_cm-1": {"50%": 156, "90%": 364}, "percent_of_heat_by_the_lowest_three_branches_in_100_nm_grains": 55, "lattice_thermal_diffusivity_mm2_per_s": 7.7, "isochoric_heat_capacity_MJ_per_m3_K": 3.01, "heat_carriers": {"median_free_path_nm": 71, "median_speed_km_per_s": 5.0, "median_lifetime_ps": 11, "percent_of_heat_capacity_that_carries_half_the_heat": 0.81}, "frequency_below_which_heat_is_carried_cm-1": {"50%": 110, "90%": 293}, "percent_of_heat_by_frequency_cm-1": {"0 to 50": 13, "50 to 100": 30, "100 to 150": 24, "150 to 200": 13, "200 to 250": 7, "250 to 300": 3, "300 to 350": 3, "350 to 400": 3, "over 400": 3}, "percent_of_heat_by_branch": {"1": 32, "2": 18, "3": 21, "4": 4, "5": 7, "6": 2, "7 to 54": 15}, "modes_that_carry_the_most_heat": [{"branch": 3, "at": "q = (1/9, 0, 1/5)", "equivalent_wavevectors": 8, "frequency_cm-1": 110, "speed_km_per_s": 9.4, "lifetime_ps": 18, "percent_of_heat": 5.3}, {"branch": 1, "at": "q = (1/9, 0, 0)", "equivalent_wavevectors": 4, "frequency_cm-1": 49, "speed_km_per_s": 5.6, "lifetime_ps": 73, "percent_of_heat": 4.7}, {"branch": 3, "at": "q = (0, 0, 1/5)", "equivalent_wavevectors": 2, "frequency_cm-1": 80, "speed_km_per_s": 10, "lifetime_ps": 48, "percent_of_heat": 4.5}, {"branch": 3, "at": "q = (1/9, 0, 0)", "equivalent_wavevectors": 4, "frequency_cm-1": 71, "speed_km_per_s": 8.3, "lifetime_ps": 28, "percent_of_heat": 4.0}, {"branch": 1, "at": "q = (1/9, 1/9, 0)", "equivalent_wavevectors": 4, "frequency_cm-1": 48, "speed_km_per_s": 3.9, "lifetime_ps": 150, "percent_of_heat": 4.0}, {"branch": 1, "at": "q = (1/9, 1/9, 1/5)", "equivalent_wavevectors": 8, "frequency_cm-1": 65, "speed_km_per_s": 4.6, "lifetime_ps": 48, "percent_of_heat": 3.1}, {"branch": 1, "at": "q = (1/9, 0, 1/5)", "equivalent_wavevectors": 8, "frequency_cm-1": 58, "speed_km_per_s": 5.0, "lifetime_ps": 32, "percent_of_heat": 2.7}, {"branch": 1, "at": "q = (0, 0, 1/5)", "equivalent_wavevectors": 2, "frequency_cm-1": 45, "speed_km_per_s": 5.6, "lifetime_ps": 78, "percent_of_heat": 2.3}], "heat_capacity_weighted_anharmonic_linewidth_percent_of_frequency": 0.98, "cubic_forces_at_classical_thermal_displacements_percent_of_harmonic": 11, "four_phonon_percent_of_heat_carrying_phonons_scattering": 3, "tunnelling_percent_of_conductivity": 2}, "structure": {"cell": {"a": 4.384, "c": 8.632}, "sites": [["Al", "2a", 0, 0, 0], ["V", "2a", 0, 0, 0.3319], ["As", "2a", 0, 0, 0.665], ["O", "4c", 0.1916, 0.1916, 0.8274], ["O", "4c", 0.1938, 0.1938, 0.5048], ["O", "4c", 0.2029, 0.2029, 0.1622]], "relaxed_in": "r²SCAN+U (U = 1 eV on V)", "starting_structure": "a calculated one from the Alexandria database"}, "ground_state": {"method": "r²SCAN+U", "program": "dft", "energy_above_hull_meV_per_atom": 0, "magnetic_order": "antiferromagnetic"}, "notes_on_the_results": {"notes": ["The conductivity would be 3% higher without four-phonon scattering, and unchanged in the relaxation-time approximation.", "Our own correction for the longest sound waves, which phono3py's mesh samples poorly, gives 16% of the conductivity.", "The grains' walls are taken to scatter every phonon. The conductivity in grains includes 0.56 W/(m K) of tunnelling, which was calculated again with the walls' scattering added to the modes' widths. The values by axis within one grain include tunnelling.", "By the fitted force constants, the lowest optical mode at Γ is 157 cm⁻¹, moving the atoms mostly perpendicular to c, with 52% of its kinetic energy on As and 39% on V; and the lowest mode of the waves that double the cell, at Z, is 102 cm⁻¹, moving the atoms mostly perpendicular to c, with 37% of its kinetic energy on As, 29% on O (10% on O2) and 24% on V. A mode can be low because its atoms are heavy, so these shares needn't show which atom is held most loosely.", "A separate calculation of its harmonic spectrum, by frozen waves, found no imaginary mode at its own wavevectors."]}, "run_times": {"this_property": ["Drawing of randomly displaced supercells: 2 s on 4 vCPUs (AMD EPYC).", "r²SCAN+U single point, 82 runs (spin-polarised): from 19 s (54 atoms, 12 k-points) to 1.8 min (90 atoms, 3×3×3 k-mesh) on 16 vCPUs (AMD EPYC), summing to 45 min.", "PBEsol+U single point, 5 runs (18 atoms, spin-polarised): from 9 s (36 k-points, light settings) to 34 s (216 k-points) on 4 vCPUs (AMD EPYC), summing to 79 s.", "PBEsol+U search for the lowest filling of the orbitals, 2 runs (18 atoms, 18 k-points, spin-polarised, light settings): 10 to 17 s each on 4 vCPUs (AMD EPYC).", "PBEsol+U relaxation (18 atoms, 64 k-points, spin-polarised, 5 steps): 11 s on 16 vCPUs (AMD EPYC).", "PBEsol+U single point with band energies, 3 runs (18 atoms, 216 k-points, spin-polarised): from 14 s (bands at 26 k-points) to 20 s (bands at 88 k-points) on 16 vCPUs (AMD EPYC), summing to 50 s.", "PBEsol+U DFPT permittivity and Born charges with their ground state (18 atoms, 100 k-points, further k-points of its own for the field's response, spin-polarised): 59 s on 16 vCPUs (AMD EPYC).", "phono3py and FourPhonon, phonon Boltzmann transport with three-phonon scattering and randomly sampled four-phonon processes, after a fit of force constants to given forces (18 atoms, 405 three-phonon q-points): 4.2 min on 16 vCPUs (AMD EPYC).", "Together these used 14 vCPU-hours."]}}